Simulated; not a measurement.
{"property": "adsorption energy", "adsorbate": "NH2", "adsorbate_name": "amino radical", "adsorbate_formula": "H2N", "surface": "bare NiAl(110)", "series": ["Adsorption of NHx on bare NiAl(110), changing the number of H", "Adsorption of the radicals CH3, NH2, OH and F on bare NiAl(110), changing the element", "Adsorption of NH2 on bare silicides and aluminides, changing the compound"], "definition": "The energy of the slab with one adsorbate, less those of the relaxed clean slab and the free adsorbate, so that a negative one means binding. It has no zero-point, thermal or spin–orbit term.", "method": "Plane-wave PAW DFT, with a dipole correction and Gaussian smearing of 0.2 eV, extrapolated to none. r²SCAN+rVV10 relaxed the slabs at a cutoff of 570 eV with a shifted 2×2 mesh, and their energies are single points with a Γ-centred 3×3 mesh. rev-vdW-DF2, vdW-DF2 and RPBE each relaxed the lowest structure and its references again, with no search of its own (so a looser form may be lower in it) and with the slab scaled to its own lattice, at 510 eV (570 for vdW-DF2). The free adsorbate is in a box, at Γ with 0.01 eV of smearing. The DFT code's cutoffs are the middle of a smooth edge, and its single points have its search for lower electronic states. The slab's runs have no spin, and that with the adsorbate was tested for a magnetic state.", "slab": "The slab was cut from the bulk crystal, with 4 atomic layers. The lowest 2 are held at the bulk's places. Its cell has 32 Ni and 32 Al, and one adsorbate on one side, which is 1.08 per nm².", "search": "The learned potential PET-MAD with D3 and another learned potential proposed poses from 208 starts and 24 further moves. DFT took a few steps in 10 trials, and went on to relax 3. The search was for the whole molecule, and didn't look for its reactions, whose products may lie much lower. Starts were put in contact, so a barrier may lie between the gas and a structure here.", "known_errors": "Against 21 measured energies of atoms, CH₃, CO and NO on late transition metals, most at a higher coverage than ours, r²SCAN+rVV10 failed our check. It missed them by 0.55 eV on average (23% of their mean), always binding too strongly, and changes between like cases by 0.14 eV (38%). The other methods' errors in the energies were 20% in rev-vdW-DF2, 8% in vdW-DF2 and 8% in RPBE. For CO and NO alone r²SCAN+rVV10's error was 51%, and it put CO on another site on 4 of 5 metals where it is measured on top. Against the RPA on its own structures, on Cu, Ru, Mo and TiN, r²SCAN+rVV10 bound molecules more strongly by 0.42 eV on average (44%, in 38 cases), and atoms and radicals by 0.45 eV (12%, in 17). rev-vdW-DF2 did so by 21% and 13%. In 70 random cases, two searches that were at least as thorough as this one differed by over 0.05 eV in five (by up to 1.2 eV, or about 50%), and in a sixth only one of them found a minimum with the molecule whole. So a lower structure is missed in a few per cent or more. In 25 cases, 1.3 to 2 times the area moved the energy by 0.02 eV on average (1%), and 0.19 at most. On ten metallic faces two more held layers moved CO's and O's energies by 0.06 eV on average (2%), and by 0.13 at most.", "adsorption_energy_eV": {"r²SCAN+rVV10": -2.96, "rev-vdW-DF2": -3.03, "vdW-DF2": -2.63, "RPBE": -2.49}, "agreement": "The 4 functionals agree on the sign. They span 0.54 eV, or 18% of r²SCAN+rVV10's value.", "in_r²SCAN+rVV10": {"geometry": {"about": "A bond here is a distance within 0.4 Å of the sum of two covalent radii, or 0.3 Å with H.", "binding": "Its N is bonded to 1 Al and 1 Ni of the surface.", "bonds_to_the_surface": {"adsorbate N (which had bonds to 2 H) to surface Al": {"ang": [1.91], "bond_index_ICOBI": [0.64]}, "adsorbate N (which had bonds to 2 H) to surface Ni": {"ang": [2.02], "bond_index_ICOBI": [0.29]}}, "height_of_its_lowest_N_over_the_outermost_Al_and_Ni_ang": 1.6, "its_most_changed_bonds_free_and_adsorbed_ang": {"N–H": [[1.026, 1.014], [1.026, 1.015]]}, "angles_free_and_adsorbed_deg": {"at its bonded N": [[102.8], [107.3]]}, "largest_move_in_the_slab_but_for_H_ang": {"Ni": 0.15}, "shortest_distance_to_its_periodic_images_ang": 8.38}, "parts_of_the_energy_eV": {"straining_the_slab": 0.26, "straining_the_adsorbate": 0.02, "joining_the_two_in_those_shapes": -3.24}, "rVV10's_term_within_the_whole_eV": -0.13, "bader_charges_e": {"net_on_the_adsorbate's_atoms": -0.69, "at_its_closest_bonds_before_and_after": {"surface Al": [1.51, 1.91], "adsorbate N (which had bonds to 2 H)": [-0.67, -1.45], "surface Ni": [-1.81, -1.19]}}, "dipole_of_the_free_adsorbate_debye": 1.77, "work_function_clean_and_covered_eV": [4.87, 4.38], "d_band_centre_of_the_clean_site_from_the_fermi_level_eV": {"Ni": -1.65}, "moments_muB": {"free_adsorbate": 1.0, "clean_slab": 0.0, "slab_with_the_adsorbate": 0.0, "of_which_on_the_adsorbate_by_hirshfeld": 0.0}, "vibrations": {"about": "Harmonic and unscaled. The slab is fixed but for atoms bonded to the adsorbate (unless 6.5 or more times as heavy as their partner), so some modes are partly the slab's. The zero-point change is with all of it fixed. The adsorbed list has only modes with over 12% of their kinetic energy on the adsorbate. Modes against the surface are rough, and those under 100 cm⁻¹ aren't listed.", "free_per_cm": [3455, 3361, 1531], "adsorbed_per_cm": [3540, 3454, 1567, 733, 667, 646, 605, 363, 182, 175, 149, 133], "change_of_zero_point_energy_on_adsorption_eV": 0.2}, "other_relaxed_structures": [{"binding": "Its N is bonded to 2 Al of the surface.", "closest_bonds": ["adsorbate N (which had bonds to 2 H) to surface Al, 2.00 Å", "adsorbate N (which had bonds to 2 H) to surface Al, 2.00 Å"], "energy_from_the_same_zero_eV": -2.92}], "structure": {"about": "In Å, from the slab's nearest atom, with z along the outward normal.", "cell_ang": [[11.43, 0.0, 0.0], [-5.715, 8.082, 0.0], [0.0, 0.0, 23.0]], "adsorbate": ["N -0.67 1.11 1.40", "H -1.33 0.72 2.06", "H -0.01 1.67 1.93"], "nearest_atoms_of_the_slab": ["Al 0.00 0.00 0.00", "Ni -1.45 2.13 -0.16", "Ni 1.52 2.13 -0.38", "Al -2.97 0.05 -0.21", "Al -0.01 4.14 -0.15", "Ni -1.48 -1.94 -0.33", "Al -0.05 2.08 -2.18", "Ni -1.43 0.06 -2.18", "Al 2.84 0.06 -0.10", "Al -2.91 4.10 -0.10"]}}, "as_the_other_functionals_relaxed_it": {"rev-vdW-DF2": {"lattice_longer_by_percent": 0.8, "bond_from_its_N_to_Al_ang": 1.92}, "vdW-DF2": {"lattice_longer_by_percent": 2.8, "bond_from_its_N_to_Al_ang": 1.92}, "RPBE": {"lattice_longer_by_percent": 2.1, "bond_from_its_N_to_Al_ang": 1.93}}, "orbital_levels_from_the_vacuum_eV": {"about": "An empty level within 1.2 eV of the vacuum is left out.", "r²SCAN+rVV10": {"free_adsorbate": {"highest_filled": -7.51, "lowest_empty": -3.56}}}, "runs_below": "They are those on the slab with its adsorbate, and any that ran out of memory. The references' had like inputs, and are left out with their warnings. The first steps were stopped after six on purpose, which the DFT code can call a failure.", "run_times": ["relaxations with a learned potential, and not DFT (67 atoms): 16 s on one shared H100.", "search for poses with the learned potential PET-MAD-S 1.6.0 and D3 (67 atoms): 493 s on 16 vCPUs (AMD EPYC).", "r²SCAN+rVV10 first steps from several poses in the DFT code, 3 runs (67 atoms): 305 to 436 s each on 8 vCPUs (AMD EPYC, Intel Xeon).", "r²SCAN+rVV10 relaxation (67 atoms): 144 s on 8 vCPUs (Intel Xeon).", "r²SCAN+rVV10 forces at displaced structures, for vibrations, in the DFT code (67 atoms): 955 s on 8 vCPUs (AMD EPYC).", "r²SCAN+rVV10 single point, 2 runs (67 atoms): 209 to 953 s each on 8 vCPUs (AMD EPYC).", "rev-vdW-DF2 relaxation (67 atoms): 134 s on 8 vCPUs (Intel Xeon).", "rev-vdW-DF2 single point (67 atoms): 54 s on 8 vCPUs (AMD EPYC).", "vdW-DF2 relaxation (67 atoms): 87 s on 8 vCPUs (AMD EPYC).", "vdW-DF2 single point (67 atoms): 88 s on 8 vCPUs (Intel Xeon).", "RPBE relaxation (67 atoms): 72 s on 8 vCPUs (AMD EPYC).", "RPBE single point (67 atoms): 46 s on 8 vCPUs (AMD EPYC)."]}